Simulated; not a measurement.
{"formula": "Mg5In4Sn", "space_group": "P4/mmm", "property": "plasma frequency and Fermi velocity", "method": {"name": "r²SCAN", "program": "The DFT code and BoltzTraP2 26.3.1", "known_error": "In our tests on 28 metals, its plasma frequencies missed the measured ones by 13% in the median and were mostly too high, most of all in the magnets Fe and FeSn, at 1.7 and 2.6 times the measured."}, "notes": ["BoltzTraP2 interpolated the bands from 10759 irreducible k-points. The sums over the Fermi surface are at 300 K, without spin–orbit coupling. The plasma frequency is Drude's, unscreened. All electrons are taken to have one mean free path λ, which isn't calculated. Correlations that make electrons heavier are left out."], "values": {"plasma_frequency_eV": 8.7, "rms_fermi_velocity_1e5_m_per_s": 13.6, "resistivity_times_mean_free_path_1e-16_ohm_m2": 9.23, "lowest_plasma_frequency_eV": 7.32, "highest_plasma_frequency_eV": 9.31, "resistivity_times_mean_free_path_along_best_axis_1e-16_ohm_m2": 8.32, "resistivity_times_mean_free_path_along_worst_axis_1e-16_ohm_m2": 11.8}, "structure": {"cell": {"a": 3.235, "c": 21.814}, "sites": [["Mg", "1a", 0, 0, 0], ["Mg", "2g", 0, 0, 0.1998], ["Mg", "2g", 0, 0, 0.3987], ["In", "2h", 0.5, 0.5, 0.0999], ["In", "2h", 0.5, 0.5, 0.2995], ["Sn", "1d", 0.5, 0.5, 0.5]], "relaxed_in": "r²SCAN", "starting_structure": "a calculated one from the Alexandria database"}, "ground_state": {"method": "r²SCAN", "program": "dft", "energy_above_hull_meV_per_atom": 38, "magnetic_order": "none"}, "notes_on_the_results": {"notes": ["The plasma frequency is 9.31 eV in the ab plane and 7.32 along c, with a root mean square of 8.70. On their own k-mesh, these sums have 0.36 states per eV and atom at the Fermi level.", "The resistivity times λ is 8.32 × 10⁻¹⁶ Ω m² in the ab plane and 11.8 along c, with a harmonic mean of 9.23."]}, "run_times": {"this_property": ["r²SCAN single point with band energies (10 atoms, 196 k-points, bands at 56 k-points): 10 s on 4 vCPUs (AMD EPYC).", "r²SCAN single point with band energies, 17 runs (10 atoms, 196 k-points): from 9 s (bands at 108 k-points) to 63 s (bands at 2,152 k-points) on 16 vCPUs (AMD EPYC), summing to 9.1 min.", "BoltzTraP2, band interpolation and Boltzmann transport, 5 runs (10 atoms, 8 bands): from 18 s (56 irreducible k-points) to 38 s (1,530 irreducible k-points) on 4 vCPUs (AMD EPYC), summing to 2.0 min.", "BoltzTraP2, band interpolation and Boltzmann transport, 2 runs (10 atoms, 8 bands): 88 s (4,065 irreducible k-points) and 13 min (10,759 irreducible k-points) on 32 vCPUs.", "Together these used 10 vCPU-hours."]}}